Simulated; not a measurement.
{"formula": "Ca3AsBr3", "space_group": "Pm-3m", "property": "surface energy and band edges", "of": {"face": "(3 1 0)", "terminations": ["CaAs (out of CaAsBr), with half a plane of Ca2Br2 at 0.93 Å, CaAs (out of CaAsBr) at 1.86 Å and Ca2Br2 at 2.79 Å beneath it as cut", "Br (out of CaAsBr), with half a plane of Ca2Br2 at 0.93 Å, Br (out of CaAsBr) at 1.86 Å and Ca2Br2 at 2.79 Å beneath it as cut"]}, "method": {"name": "r²SCAN+rVV10 on a slab, with HSE06 for the band edges that are marked so", "program": "dft", "known_error": "In our tests on ten faces, ionisation energies were on average 0.4 eV off in HSE06 and 0.8 in r²SCAN, and up to 1.1 and 1.7 too low (MgO), and seven faces' affinities 0.3 and 0.4 eV off on average, and up to 0.9 and 1.2; the surface energy is untested."}, "notes": ["The band edges are the crystal's own, and leave out the face's states in the gap, which either side may hold.", "The cut isn't flat, but goes round some atoms.", "The cut breaks 7.3 Ca–Br (2.94 Å) and 3.6 Ca–As (2.94 Å) bonds per nm², for the two new faces together.", "The slab's two sides differ, so its energy and stress are their means, and any pair of numbers is in the order of the terminations.", "The slab is bare and stoichiometric. A learned potential (PET-OMat) chose its cut and starting positions, from which r²SCAN+rVV10 relaxed it, with its middle held. A reconstruction may have been missed.", "The remaining notes are on the crystal's structure and ground state.", "The gap in r²SCAN+rVV10 is typically 20 to 30% too narrow, by our tests."], "caution": "Some of these results are doubtful; see the notes after them.", "values": {"mean_surface_energy_J_per_m2": 0.58, "ionisation_energy_eV": [4.7, 4.83], "electron_affinity_eV": [2.75, 2.88], "ionisation_energy_hse06_eV": [4.97, 5.1], "electron_affinity_hse06_eV": [2.48, 2.61], "filled_surface_states_above_valence_top_eV": 0.53, "mean_tensile_surface_stress_averaged_over_directions_N_per_m": 0.5, "outer_atoms_move_out_from_slab_middle_A": [{"Ca": -0.06, "As": -0.07}, {"Br": -0.04}]}, "structure": {"cell": {"a": 5.889}, "sites": [["Ca", "3c", 0, 0.5, 0.5], ["As", "1b", 0.5, 0.5, 0.5], ["Br", "3d", 0.5, 0, 0]], "relaxed_in": "r²SCAN+rVV10", "starting_structure": "a calculated one from the Materials Project", "slab": {"atoms": 63, "thickness_A": 16.8, "surface_cell": {"a": 5.89, "b": 18.62, "gamma": 90.0}}}, "ground_state": {"method": "r²SCAN+rVV10", "program": "dft", "energy_above_hull_meV_per_atom": 0, "magnetic_order": "none"}, "notes_on_the_results": {"notes": ["Another cut of this face, which the learned potential puts about as low or lower, wasn't calculated to the end or failed a check."]}, "run_times": {"this_property": ["The learned potential PET-OMat, first guess at the structure, which DFT may not use (7 atoms): 8 s on 4 vCPUs (AMD EPYC).", "The learned potential PET-OMat, screening and relaxations of candidate slabs, 3 runs (at most 128 atoms): from 49 s (1 face) to 3.5 min (7 faces) on 16 vCPUs (AMD EPYC), summing to 5.3 min.", "r²SCAN+rVV10 single point, 8 runs: from 7 s (7 atoms, 104 k-points) to 45 s (28 atoms, 6 k-points, cell with vacuum) on 4 vCPUs (AMD EPYC), summing to 3.3 min.", "r²SCAN+rVV10 single point, 8 runs (cell with vacuum): from 14 s (28 atoms, 12 k-points) to 71 s (63 atoms, 8 k-points) on 16 vCPUs, summing to 5.6 min.", "r²SCAN+rVV10 relaxation in a fixed cell, 7 runs (cell with vacuum): from 12 s (21 atoms, 9 k-points, 4 steps) to 51 s (63 atoms, 3 k-points, 5 steps) on 16 vCPUs (AMD EPYC), summing to 3.4 min.", "r²SCAN+rVV10 single point with band energies, 3 runs (cell with vacuum): from 25 s (28 atoms, 16 k-points, bands at 17 k-points) to 2.2 min (63 atoms, 8 k-points, bands at 13 k-points) on 16 vCPUs (AMD EPYC), summing to 3.7 min.", "r²SCAN+rVV10 single point with band energies, 2 runs (7 atoms, bands at 1 k-point): 7 s (54 k-points) and 7 s (32 k-points) on 4 vCPUs (AMD EPYC).", "HSE06 single point, 4 runs: from 8 s (7 atoms, 54 k-points) to 95 s (42 atoms, 3 k-points, cell with vacuum) on 16 vCPUs (AMD EPYC), summing to 3.5 min.", "Together these used 6.0 vCPU-hours.", "These runs were for 4 cuts of its faces together."]}}